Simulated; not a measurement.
{"formula": "Sc6PtAs2S3", "space_group": "C2/m", "property": "relaxed structure and formation energy", "method": {"name": "r²SCAN", "program": "dft", "known_error": "On compounds other than oxides and halides in our tests, it missed measured formation enthalpies by 0.06 eV per atom and volumes by 1.6% on average. Its competing phases and elements may have used any of our builds. Put on one zero, their energies agreed within 0.13 meV per atom in nine of ten, but about one magnetic run in fifty ended in another state."}, "notes": ["A learned potential took the relaxation's first steps, and DFT finished it. No distortion of lower symmetry was looked for, except any that an order of spins or orbitals brings, so the crystal may be unstable against one.", "The values with spin–orbit coupling rest on a further run, with no atom moved. All the others leave it out.", "The hull is built from a list of measured and predicted phases of these elements, in the same method. Most of those were relaxed by a learned potential and then loosely by DFT, which in a few left the potential's cell as it was.", "In our tests the cohesive energies of 22 transition metals missed by 0.4 eV per atom on average, and a compound carries its elements' errors in proportion.", "The states at the Fermi level are averaged over about 0.1 eV.", "A label such as Sc1 counts that element's sites, in the structure's order.", "Our list of phases has no other structure of this formula, so none was compared."], "structure": {"cell": {"a": 16.596, "b": 3.752, "c": 7.62, "beta": 104.37}, "sites": [["Sc", "4i", 0.167, 0, 0.0795], ["Sc", "4i", 0.1679, 0, 0.5816], ["Sc", "4i", 0.4971, 0, 0.2484], ["Pt", "2a", 0, 0, 0], ["As", "4i", 0.3349, 0, 0.6695], ["S", "2c", 0, 0, 0.5], ["S", "4i", 0.3303, 0, 0.1689]], "relaxed_in": "r²SCAN", "before_relaxation": {"source": "a calculated one from the Alexandria database", "space_group": "C2/m", "cell": {"a": 16.619, "b": 3.759, "c": 7.638, "beta": 104.39}, "sites": [["Sc", "4i", 0.1684, 0, 0.0798], ["Sc", "4i", 0.1676, 0, 0.5831], ["Sc", "4i", 0.4969, 0, 0.2517], ["Pt", "2a", 0, 0, 0], ["As", "4i", 0.3351, 0, 0.6696], ["S", "2c", 0, 0, 0.5], ["S", "4i", 0.3309, 0, 0.1684]]}}, "values": {"formation_energy_eV_per_atom": -1.76, "energy_above_hull_meV_per_atom": 66, "cohesive_energy_eV_per_atom": 5.46, "band_gap_eV": 0.0, "states_at_fermi_level_per_eV_per_atom": 0.53, "unenhanced_sommerfeld_coefficient_mJ_per_K2_per_mol_of_atoms": 1.24, "density_g_per_cm3": 5.14, "volume_Å3_per_atom": 19.15, "magnetic_order": "none", "formation_energy_with_spin_orbit_eV_per_atom": -1.758, "band_gap_with_spin_orbit_eV": 0.0, "states_at_fermi_level_with_spin_orbit_per_eV_per_atom": 0.54, "dimensions_of_bonding": 3, "is_polar": false, "nearest_neighbours_Å": {"Sc–S": 2.63, "Sc–As": 2.67, "Sc–Pt": 2.67}, "neighbours": {"Sc1": "3 S (1 at 2.63 and 2 at 2.67 Å), 2 As at 2.69 Å and 1 Pt at 2.69 Å", "Sc2": "3 S (2 at 2.67 and 1 at 2.70 Å) and 3 As (2 at 2.67 and 1 at 2.68 Å) [ScS₃As₃ octahedron]", "Sc3": "3 S (2 at 2.67 and 1 at 2.68 Å), 2 Pt at 2.67 Å and 1 As at 2.70 Å [ScS₃As, with angles of 89, 90 and 180°]", "Pt": "6 Sc (4 at 2.67 and 2 at 2.69 Å) [octahedron]", "As": "6 Sc at 2.67 to 2.70 Å", "S1 and S2": "6 Sc at 2.63 to 2.70 Å"}, "shortest_distances_of_other_pairs_Å": {"Sc–Sc": 3.72, "Pt–Pt": 3.75}, "lowest_mixture_of_other_formulas": [{"formula": "Sc3As2S", "space_group": "Immm", "share_of_atoms": 0.5, "formation_energy_eV_per_atom": -1.797, "structure_is_from": "OQMD"}, {"formula": "ScS", "space_group": "P6_3/mmc", "share_of_atoms": 0.333, "formation_energy_eV_per_atom": -2.123, "structure_is_by_analogy": true}, {"formula": "ScPt", "space_group": "Cmcm", "share_of_atoms": 0.167, "formation_energy_eV_per_atom": -1.32, "structure_is_from": "OQMD"}], "energy_above_that_mixture_meV_per_atom": 66}, "notes_on_the_results": {"notes": ["Through its 2 As and 3 S, Sc1 shares edges with 8 Sc, and corners with 9 Sc (Sc–S/As–Sc 88 to 178°). Through its 3 As and 3 S, Sc2 shares edges with 12 Sc, and corners with 6 Sc (Sc–S/As–Sc 178 to 180°). Through its 1 As and 3 S, Sc3 shares edges with 5 Sc, and corners with 10 Sc (Sc–S/As–Sc 88 to 180°). That count leaves out Pt.", "The formation energy is relative to hcp Sc (ferromagnetic in r²SCAN, unlike the real metal; the moments lower that metal by about 40 meV per Sc atom), fcc Pt, black As (not its usual form) and orthorhombic S₈.", "The ScPt in the mixture lies 15 meV per atom below a measured form, which is in space group Pm-3m (COD 1523662).", "No lower state came from starting with parallel or opposed spins."]}, "run_times": {"relaxation_and_ground_state": ["The learned potential PET-MAD, first guess at the structure, which DFT may not use (12 atoms): 10 s on 4 vCPUs (AMD EPYC).", "r²SCAN single point, 3 runs (12 atoms): from 13 s (160 k-points, light settings) to 19 s (36 k-points, spin-polarised) on 4 vCPUs (AMD EPYC), summing to 45 s.", "r²SCAN single point, 9 runs: from 11 s (12 atoms, 160 k-points, spin-polarised, light settings) to 28 s (24 atoms, 96 k-points, spin-polarised, light settings) on 16 vCPUs (AMD EPYC), summing to 2.8 min.", "r²SCAN relaxation (12 atoms, 200 k-points, 5 steps): 15 s on 16 vCPUs (AMD EPYC).", "r²SCAN single point with band energies (12 atoms, 225 k-points, bands at 282 k-points): 19 s on 16 vCPUs (AMD EPYC).", "r²SCAN single point with density of states (12 atoms, 96 k-points, 768-point k-mesh for the density of states): 18 s on 16 vCPUs (AMD EPYC).", "r²SCAN+SOC single point with density of states (12 atoms, 96 k-points, 768-point k-mesh for the density of states): 43 s on 16 vCPUs (AMD EPYC).", "Together these used 74 vCPU-minutes."]}}